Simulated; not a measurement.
{"formula": "Cs4Au7Sn2", "space_group": "R-3m", "property": "Mössbauer parameters", "of": {"nucleus": "197Au"}, "method": {"name": "r²SCAN", "program": "dft", "known_error": "Those of linear gold(I) were 11 to 38% too small, and those of square-planar gold(III) up to 1.9 mm/s off, most of all where the measured one is near zero."}, "notes": ["Spin–orbit coupling is left out, which can move the gradients at and beside Au and Sn. In our tests it moved some heavy elements' by next to nothing, and Bi's in Bi₂Se₃ by over half.", "The line was fitted to shifts from −1.47 to +2.45 mm/s, so one outside that range may be further off."], "values": {"sites": {"Au1": {"isomer_shift_mm_per_s": null, "quadrupole_splitting_mm_per_s": -3.58, "Vzz_1e21_V_per_m2": -33.8, "asymmetry": 0, "Vzz_axis": "along c"}, "Au2": {"isomer_shift_mm_per_s": null, "quadrupole_splitting_mm_per_s": -4.36, "Vzz_1e21_V_per_m2": -41.0, "asymmetry": 0.15, "Vzz_axis": "towards a neighbouring Sn"}}}, "structure": {"cell": {"a": 6.931, "c": 29.582}, "sites": [["Cs", "6c", 0, 0, 0.1865], ["Cs", "6c", 0, 0, 0.3149], ["Au", "3a", 0, 0, 0], ["Au", "18h", 0.1355, 0.8645, 0.0763], ["Sn", "6c", 0, 0, 0.4496]], "relaxed_in": "r²SCAN", "starting_structure": "a measured one from the Crystallography Open Database"}, "ground_state": {"method": "r²SCAN", "program": "dft", "energy_above_hull_meV_per_atom": 0, "magnetic_order": "none"}, "notes_on_the_results": {"notes": ["The parameters are for atoms at rest. Velocities are for the γ ray of 77.3 keV. The splitting has the sign of eQVzz, for the ground level's tabulated quadrupole moment Q of +547 mb (Stone, IAEA, INDC(NDS)-0833, 2021). A site's number counts its element's sites in the structure's order.", "At Au1 the isomer shift comes out as +2.90 mm/s.", "At Au2 the isomer shift comes out as +4.35 mm/s.", "By Löwdin's projections in the DFT code, Au1's d orbitals hold 9.71 electrons, and dxy + dx²−y² − (dxz + dyz)/2 − dz² is +0.08, with z along the axis of Vzz; Au2's d orbitals hold 9.73 electrons, and dxy + dx²−y² − (dxz + dyz)/2 − dz² is +0.10, with z along the axis of Vzz. These counts move charge from anions to cations, so they compare only between sites with like neighbours, and to about 0.03 electron. A positive imbalance makes Vzz more positive, but uneven p orbitals, which aren't counted, often outweigh it.", "The isomer shift is against a source in Pt, from the density at the nucleus by a straight line that is fitted to the measured shifts of 12 sites. It misses those by nearly a fifth of their range, so the shift isn't given as a value."]}, "run_times": {"this_property": ["r²SCAN single point with electric field gradients (13 atoms, 500 k-points): 70 s on 4 vCPUs (Intel Xeon).", "r²SCAN single point with electric field gradients on a coarser k-mesh as a check (13 atoms, 196 k-points): 12 s on 4 vCPUs (AMD EPYC).", "r²SCAN single point (13 atoms, 196 k-points): 39 s on 4 vCPUs (AMD EPYC).", "Together these used 8.1 vCPU-minutes."]}}